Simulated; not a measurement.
{"formula": "BeFeGe2O6", "space_group": "C2/c", "property": "band gap", "method": {"name": "HSE06, without phonons or spin–orbit coupling", "program": "dft", "known_error": "In our tests on 44 magnetic insulators of 3d metals, HSE06 missed the measured gap, mostly an edge of absorption, by 0.7 eV on average, and was usually too wide."}, "notes": ["Excitations within a partly filled d shell can absorb light far below this gap.", "Coordinates of k are in the reciprocal axes of the conventional cell.", "The remaining notes are on the crystal's structure and ground state.", "r²SCAN+U can choose the wrong magnetic order, or give one to a crystal that really has none."], "caution": "The crystal's structure or ground state is in some doubt; see the notes after the results.", "structure": {"cell": {"a": 9.662, "b": 9.492, "c": 5.308, "beta": 112.35}, "sites": [["Be", "4e", 0, 0.1928, 0.25], ["Fe", "4e", 0, 0.8891, 0.25], ["Ge", "8f", 0.1883, 0.4101, 0.6903], ["O", "8f", 0.1001, 0.2548, 0.5493], ["O", "8f", 0.1135, 0.0877, 0.167], ["O", "8f", 0.1385, 0.445, 0.97]], "relaxed_in": "r²SCAN+U (U = 2.5 eV on Fe)", "starting_structure": "a calculated one from the Alexandria database"}, "values": {"band_gap_eV": 2.87, "gap_type": "indirect", "valence_top_at": "zone-boundary point k = (1, 0, −0.5)", "conduction_bottom_at": "Γ", "least_direct_gap_eV": 2.95, "least_direct_gap_at": "Γ", "sizes_of_the_largest_moments_within_atomic_spheres_μB": {"Fe": 3.47}}, "ground_state": {"method": "r²SCAN+U", "program": "dft", "energy_above_hull_meV_per_atom": 50, "band_gap_eV": 2.25, "magnetic_order": "antiferromagnetic", "kind_of_order_is_decided_in_this_method": false}, "notes_on_the_results": {"notes": ["The remaining notes are on the crystal's structure and ground state.", "The magnetic order is undecided, since the lowest states are too close to rank with confidence.", "The gap depends on the order: in r²SCAN+U and on the same k-points, another state, with a net moment of 4.0 μB per formula unit, has a gap that is 0.12 eV narrower."]}, "run_times": {"this_property": ["HSE06 single point with band energies (20 atoms, 36 k-points, bands at 4 k-points, spin-polarised): 2.5 min on 16 vCPUs (Intel Xeon)."]}}